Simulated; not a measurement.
{"formula": "Mg4HgS5", "space_group": "R3m", "property": "point defect", "of": {"defect": "S on Hg's site"}, "method": {"name": "HSE06 supercell at one k-point, with the atoms held where r²SCAN left them after a search in PBEsol, and corrected for its size", "program": "VASP 6.6.1, with our DFT code for the band gap and the permittivities, and pydefect 0.10.1 for the correction"}, "notes": ["Charges from +4 to −2 were calculated, in a supercell of 70 atoms whose images lie 10.7 Å apart. There, at one mean-value k-point, away from Γ, VASP relaxed 30 defect structures with PBEsol, and then, with r²SCAN, the best at each charge that the defect held. A relaxation stops, often at its first step in the second functional, once it is predicted to gain under 4 meV more in the first or 8 meV in the second, and that gain is counted. One that runs out of steps may have up to 50 meV left. The size correction (after Kumagai and Oba) uses a static permittivity of 7.3 to 8.7 by axis.", "Only the nearest neighbours are listed, so longer bonds may be left out.", "The remaining notes are on the crystal's structure and ground state.", "The gap in r²SCAN is typically 20 to 30% too narrow, by our tests."], "caution": "Some of these results are doubtful; see the notes after them.", "structure": {"cell": {"a": 4.044, "c": 49.432}, "sites": [["Mg", "3a", 0, 0, 0], ["Mg", "3a", 0, 0, 0.1969], ["Mg", "3a", 0, 0, 0.3988], ["Mg", "3a", 0, 0, 0.7978], ["Hg", "3a", 0, 0, 0.597], ["S", "3a", 0, 0, 0.1472], ["S", "3a", 0, 0, 0.3492], ["S", "3a", 0, 0, 0.5454], ["S", "3a", 0, 0, 0.7482], ["S", "3a", 0, 0, 0.9505]], "relaxed_in": "r²SCAN", "starting_structure": "a calculated one from the Alexandria database"}, "values": {"host_band_gap_eV": 2.28, "stable_charges": [2, 1, 0, -2], "further_charges_may_be_stable": true, "transition_levels": [{"charges": "+2/+1", "above_valence_band_eV": 0.25, "below_conduction_band_eV": 2.04}, {"charges": "+1/0", "above_valence_band_eV": 0.65, "below_conduction_band_eV": 1.64}, {"charges": "0/-2", "above_valence_band_eV": 1.52, "below_conduction_band_eV": 0.77}]}, "ground_state": {"method": "r²SCAN", "program": "our DFT code", "energy_above_hull_meV_per_atom": 38, "magnetic_order": "none"}, "notes_on_the_results": {"notes": ["VASP then ran HSE06 on five of the defect's structures and on the perfect cell, with the atoms held. Those are the states that were stable in r²SCAN or might become so, and the hybrid hasn't tested any other charge. The valence-band top is the perfect cell's highest level, moved by r²SCAN's step from its k-point to the true top, and the gap of 2.3 eV is HSE06's by our DFT code. These values leave out spin–orbit coupling, which narrows the ground state's gap by 0.03 eV.", "As the Fermi level rises through the gap, the defect's charge goes from +2 to +1, then 0, then −2. (+2/+1) lies 0.25 eV above the valence-band top and 2.04 eV below the conduction-band bottom. (+1/0) lies 0.65 eV above the valence-band top and 1.64 eV below the conduction-band bottom. (0/−2) lies 1.52 eV above the valence-band top and 0.77 eV below the conduction-band bottom. It takes more than one electron at once, but there the charge −1 lies 0.09 eV higher, so near that a negative U isn't shown.", "Counting from the valence-band top, the study from r²SCAN's energies, in the same gap, has (+2/+1) at 0.13 eV; (+1/0) at 0.66 eV; (0/−2) at 1.52 eV.", "At a charge of +2, it has 3 S at 2.05 to 2.14 Å, where Hg had 4 S at 2.54 Å (of which 1 S is now 3.06 Å away), and lies 0.4 Å off the site. At a charge of +1, with one unpaired electron and 68% of the atoms' spin on two S, it has 2 S at 2.06 Å, where Hg had 4 S at 2.54 Å (of which 2 S are now 2.87 to 3.08 Å away), and lies 0.6 Å off the site. At a charge of 0, it has 3 S at 2.21 to 2.57 Å, where Hg had 4 S at 2.54 Å (of which 1 S is now 3.53 Å away), and lies 1.0 Å off the site. At a charge of −2, it has 1 S at 2.14 Å and 2 Mg at 2.49 Å, where Hg had 4 S at 2.54 Å (of which 3 S are now 3.04 to 3.64 Å away), and lies 1.8 Å off the site, and one S atom has moved 1.1 Å away from the defect's site.", "That near the valence-band top, and at so high a charge, (+2/+1) may not lie in the gap at all, given the error of the correction for the cell's size."], "on_the_method": {"known_error": "This sort of defect wasn't checked systematically, but donors' levels deeper than 0.1 eV were 0.3 eV from measured ones on average, and anion vacancies' 0.5 eV."}}, "run_times": {"this_property": ["Our DFT code, r²SCAN single point (10 atoms, 49 k-points): 8 s on 4 vCPUs (AMD EPYC).", "Our DFT code, HSE06 single point (10 atoms, 49 k-points): 19 s on 16 vCPUs (Intel Xeon).", "Our DFT code, r²SCAN single point with band energies (10 atoms, 100 k-points, bands at 4 k-points): 6 s on 4 vCPUs (AMD EPYC).", "Our DFT code, r²SCAN DFPT Γ-point phonons, permittivity and Born charges with their ground state (10 atoms, 100 k-points, further k-points of its own for the field's response): 55 s on 16 vCPUs (AMD EPYC).", "pydefect, finite-size charge corrections, 34 runs: 2 to 4 s each on 4 vCPUs, summing to 93 s.", "Its runs, timed or not, include those on the perfect crystal, and the semilocal search for the defect's structures."]}}